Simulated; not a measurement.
{"formula": "CeCu2Si2", "space_group": "I4/mmm", "property": "the elastic constants, and the bulk, shear and Young's moduli", "method": {"name": "small strains, starting from the crystal as relaxed in PBE", "program": "our DFT code", "run_in": "PBE", "as_run": ["Our DFT code strained the relaxed crystal, in PBE."], "in_general": "The cell is strained slightly along each independent direction, its atoms are relaxed, and the elastic constants are read from the stresses, in the ground state's own method and magnetic order. The moduli are Hill's means for a dense polycrystal at 0 K. They say how a perfect crystal gives at first, and nothing of when it yields or breaks. Our DFT code, VASP or ABINIT gives the forces and stresses, and our own scripts fit the constants to them. Outside our DFT code they also relax the atoms, and they correct VASP's stress for its cutoff."}, "notes": ["Our DFT code strained the relaxed crystal, in PBE."], "structure": {"cell": {"a": 4.084, "c": 9.835}, "sites": [["Ce", "2a", 0, 0, 0], ["Cu", "4d", 0, 0.5, 0.25], ["Si", "4e", 0, 0, 0.3795]], "relaxed_in": "PBE", "starting_structure": "a measured one from the Crystallography Open Database"}, "values": {"bulk_modulus_in_GPa": 114, "shear_modulus_in_GPa": 74, "Young's_modulus_in_GPa": 183}, "notes_on_the_results": {"notes": ["Elastic constants in GPa (atoms relaxed under strains of about 2%, x along a and y in the plane of a and b): C₁₁ = 208, C₁₂ = 49.8, C₁₃ = 80.7, C₃₃ = 189, C₄₄ = 91.9, C₆₆ = 66.1.", "A polycrystal, by Hill's mean: bulk modulus 114 GPa, shear modulus 74.4 GPa, Young's modulus 183 GPa, Poisson's ratio 0.23."]}, "run_times": {"this_calculation": ["Our DFT code, PBE relaxation in a fixed cell for the elastic constants, 5 runs (10 atoms, 2,023 k-points, spin-polarised): from 2.0 min (3 steps) to 6.6 min (5 steps) on 16 vCPUs, summing to 16 min."]}}